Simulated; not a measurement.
{"formula": "Cu2InAlTe4", "space_group": "I-4", "property": "point defect", "of": {"defect": "N on Te's site"}, "method": {"name": "DD-RSH-CAM supercell at one k-point, with the atoms held where r²SCAN+rVV10 left them after a search in PBEsol, and corrected for its size", "program": "VASP 6.6.1, with our DFT code for the band gap and the permittivities, and pydefect 0.10.1 for the correction", "known_error": "Four deep acceptors' levels were 0.4 to 1.2 eV deeper than measured."}, "notes": ["Charges from +1 to −1 were calculated, in a supercell of 48 atoms whose images lie 11.4 Å apart. There, at one mean-value k-point, away from Γ, VASP relaxed six defect structures with PBEsol, and then, with r²SCAN+rVV10, the best at each charge that the defect held. A relaxation stops, often at its first step in the second functional, once it is predicted to gain under 4 meV more in the first or 8 meV in the second, and that gain is counted. One that runs out of steps may have up to 50 meV left. The size correction (after Kumagai and Oba) uses a static permittivity of 11.6 to 11.9 by axis.", "Only the nearest neighbours are listed, so longer bonds may be left out.", "A shallow level's depth isn't the hybrid's own, since the model takes its mass and permittivity from the study in r²SCAN.", "The remaining notes are on the crystal's structure and ground state.", "r²SCAN+rVV10 puts Cu's and Ag's filled d levels too high, so such a compound's gap is typically 0.6 to 1.1 eV too narrow, and can close.", "With spin–orbit coupling a gap in r²SCAN+rVV10 is usually too narrow, so it needn't be nearer the real one than the gap without."], "caution": "Some of these results are doubtful; see the notes after them.", "values": {"host_band_gap_eV": 1.91, "stable_charges": [0, -1], "transition_levels": [{"charges": "0/-1", "above_valence_band_eV": 0.05, "below_conduction_band_eV": 1.85, "kind": "shallow acceptor"}]}, "structure": {"cell": {"a": 6.106, "c": 12.182}, "sites": [["Cu", "2a", 0, 0, 0], ["Cu", "2c", 0, 0.5, 0.25], ["In", "2b", 0, 0, 0.5], ["Al", "2d", 0, 0.5, 0.75], ["Te", "8g", 0.2286, 0.2372, 0.1303]], "relaxed_in": "r²SCAN+rVV10", "starting_structure": "a calculated one, made by putting other elements into a structure from the Materials Project or the Crystallography Open Database and relaxing it with the learned potential PET-OMat"}, "ground_state": {"method": "r²SCAN+rVV10", "program": "our DFT code", "energy_above_hull_meV_per_atom": 2, "magnetic_order": "none"}, "notes_on_the_results": {"notes": ["VASP then ran DD-RSH-CAM on two of the defect's structures and on the perfect cell, with the atoms held. Those are the states that were stable in r²SCAN or might become so, and the hybrid hasn't tested any other charge. The valence-band top is the perfect cell's highest level, moved by r²SCAN's step from its k-point to the true top, and the gap of 1.9 eV is DD-RSH-CAM's by our DFT code. These values leave out spin–orbit coupling, which narrows the ground state's gap by 0.18 eV. DD-RSH-CAM's share of exact exchange falls from 100% at short range to 10% at long range, which is the inverse of the crystal's electronic permittivity, and is half way between at 0.4 Å. In our tests DD-RSH-CAM gives Cu₂O its measured gap, but makes those of CuCl, CuBr and CuI 0.5 to 0.8 eV too wide.", "As the Fermi level rises through the gap, the defect's charge goes from 0 to −1. (0/−1) is shallow: no deeper state of its hole was found, and a hydrogen-like model with a calculated band mass of 0.51 free-electron masses binds it by roughly 0.051 eV. No positive state was found to be stable in the gap.", "Counting from the valence-band top, the study from r²SCAN+rVV10's energies, in HSE06's gap of 1.5 eV, has (0/−1) shallow, about 0.051 eV from the valence-band top by a hydrogen-like model.", "At a charge of −1, it has 1 Al at 1.84 Å, 2 Cu at 1.97 Å and 1 In at 2.17 Å, where Te had 2 Cu at 2.57 Å, 1 Al at 2.64 Å and 1 In at 2.80 Å, and lies 0.3 Å off the site, and 2 Cu atoms have moved 0.8 Å towards the defect's site.", "In DD-RSH-CAM some of the charge is in a band at a charge of 0, so that state is left out.", "At a charge of −1, DD-RSH-CAM leaves a force of 0.9 eV/Å, net of any in the perfect cell, on an atom, so that state might gain up to some tenths of an eV by relaxing.", "These further numbers aren't settled. A state at a charge of 0 isn't counted, since some of the charge is in a band. If it is counted, then by DD-RSH-CAM's own states, at 0 and −1, (0/−1) lies 0.07 eV above the valence-band top. The energy of so spread a hole depends on the cell. At its one k-point, the perfect crystal's highest filled level lies 0.12 eV below the valence-band top, and the hole gains up to 0.17 eV by exchange with itself."]}, "run_times": {"this_property": ["Our DFT code, r²SCAN DFPT permittivity and Born charges with their ground state (8 atoms, 5×5×5 k-mesh, 7×7×7 k-mesh for the density and further k-points of its own for the field's response): 54 s on 16 vCPUs (AMD EPYC).", "Our DFT code, RPA@r²SCAN dielectric matrix at one q-point with its ground state (8 atoms, 4 k-points, 947 empty bands, 150 eV screening cutoff): 22 s on 16 vCPUs (AMD EPYC).", "Our DFT code, DD-RSH-CAM single point (8 atoms, 75 k-points): 74 s on 16 vCPUs (AMD EPYC).", "Our DFT code, DD-RSH-CAM's screened stand-in single point with band energies (8 atoms, 75 k-points, bands at 2 k-points): 1.7 min on 16 vCPUs (AMD EPYC).", "Our DFT code, r²SCAN single point, 2 runs (8 atoms): 8 s (4×4×4 k-mesh) and 15 s (200 k-points) on 4 vCPUs (AMD EPYC).", "Our DFT code, r²SCAN single point with band energies, 3 runs (8 atoms): from 12 s (4×4×4 k-mesh, bands at 23 k-points) to 22 s (4×4×4 k-mesh, bands at 62 k-points) on 4 vCPUs (AMD EPYC), summing to 46 s.", "Our DFT code, HSE06 single point with band energies (8 atoms, 75 k-points, bands at 2 k-points): 67 s on 16 vCPUs (AMD EPYC).", "Our DFT code, r²SCAN DFPT Γ-point phonons, permittivity and Born charges with their ground state (8 atoms, 5×5×5 k-mesh, 7×7×7 k-mesh for the density and further k-points of its own for the field's response): 89 s on 16 vCPUs (AMD EPYC).", "pydefect, finite-size charge corrections, 6 runs: 2 to 3 s each on 4 vCPUs, summing to 13 s.", "Its runs, timed or not, include those on the perfect crystal, and the semilocal search for the defect's structures."]}}